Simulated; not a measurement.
{"formula": "Ba2BiInSe5", "space_group": "Cmc2_1", "property": "Seebeck coefficient against doping and temperature", "of": {"carriers": "holes"}, "method": {"name": "Boltzmann equation at a constant relaxation time, on HSE06's bands with spin–orbit coupling, as our own script fitted them to its levels and r²SCAN's", "program": "The DFT code and BoltzTraP2 26.3.1", "known_error": "In our only tests with gaps over 1 eV in r²SCAN, on three oxides and TiCoSb, whose gaps reach 2.2 eV, it fell short of all 14 measured coefficients, typically by a third. Our checks add no k-points between the lines that a note describes, so a value can occasionally be off by several times what they show, above all where many bands cross near an edge, as in a supercell."}, "notes": ["Each mass is that of one parabolic band with as many holes and the same conductivity or Seebeck coefficient.", "The values without an axis are for grains of all orientations side by side.", "While one sign of carrier conducts, the coefficient depends on how the relaxation time changes with energy, and not on its length. The second set of values has scattering in proportion to the density of states, which in doped crystals missed measurements by more, nearly always falling short, and sometimes had the wrong sign.", "The highest power factor is sought among the dopings of 10¹⁷ to 10²¹ per cm³ that give the coefficient the carriers' own sign, and leave the Fermi level within 0.5 eV of the gap.", "Doping only moves the Fermi level in the static crystal's bands, which is crude at 10²¹ per cm³. Phonon drag and polarons are left out, and whether the crystal can be so doped or so heated isn't calculated."], "caution": "The crystal's structure or ground state is in some doubt; see the notes after the results.", "values": {"net_doping_per_cm3": [1e+18, 1e+19, 1e+20, 1e+21], "seebeck_coefficient_microvolt_per_K": {"300 K": [526, 332, 157, 29], "600 K": [618, 421, 228, 61], "900 K": [665, 467, 271, 91]}, "seebeck_coefficient_with_scattering_by_density_of_states_microvolt_per_K": {"300 K": [428, 239, 100, -6], "600 K": [549, 352, 169, 10], "900 K": [606, 408, 215, 37]}, "seebeck_coefficient_by_axis_microvolt_per_K": {"a": {"300 K": [532, 338, 160, 23], "600 K": [618, 420, 226, 51], "900 K": [660, 462, 265, 79]}, "b": {"300 K": [482, 288, 117, 47], "600 K": [584, 387, 200, 85], "900 K": [654, 457, 265, 119]}, "c": {"300 K": [528, 334, 159, 34], "600 K": [623, 425, 232, 68], "900 K": [672, 474, 278, 100]}}, "conductivity_over_relaxation_time_1e18_per_ohm_m_s": {"300 K": [0.038, 0.38, 3.6, 23], "600 K": [0.032, 0.32, 3.0, 20], "900 K": [0.025, 0.25, 2.4, 17]}, "conductivity_over_relaxation_time_by_axis_1e18_per_ohm_m_s": {"a": {"300 K": [0.056, 0.56, 5.4, 34], "600 K": [0.048, 0.47, 4.5, 29], "900 K": [0.037, 0.37, 3.5, 23]}, "b": {"300 K": [0.0086, 0.082, 0.62, 2.4], "600 K": [0.005, 0.05, 0.43, 2.4], "900 K": [0.0035, 0.035, 0.33, 2.2]}, "c": {"300 K": [0.051, 0.5, 4.8, 33], "600 K": [0.043, 0.42, 4.1, 29], "900 K": [0.034, 0.34, 3.3, 24]}}, "undoped_seebeck_coefficient_microvolt_per_K": {"900 K": -195}, "undoped_seebeck_coefficient_with_scattering_by_density_of_states_microvolt_per_K": {"900 K": -392}, "undoped_seebeck_coefficient_by_axis_microvolt_per_K": {"a": {"900 K": -471}, "b": {"900 K": -199}, "c": {"900 K": 590}}, "undoped_conductivity_over_relaxation_time_1e18_per_ohm_m_s": {"900 K": 0.0003}, "undoped_conductivity_over_relaxation_time_by_axis_1e18_per_ohm_m_s": {"a": {"900 K": 0.00063}, "b": {"900 K": 4.3e-05}, "c": {"900 K": 0.00022}}, "undoped_carriers_of_each_sign_per_cm3": {"900 K": 4900000000000000.0}, "fermi_level_below_the_valence_band_top_eV": {"300 K": [-0.08, -0.02, 0.06, 0.23], "600 K": [-0.24, -0.12, 0.01, 0.21], "900 K": [-0.42, -0.24, -0.06, 0.18]}, "conductivity_mass_in_electron_masses": {"300 K": [0.73, 0.74, 0.78, 1.2], "600 K": [0.89, 0.89, 0.93, 1.4], "900 K": [1.1, 1.1, 1.2, 1.7]}, "seebeck_mass_in_electron_masses": {"300 K": [1.3, 1.3, 1.4, 0.97], "600 K": [1.3, 1.3, 1.3, 1.0], "900 K": [1.3, 1.3, 1.2, 1.1]}, "highest_power_factor_over_relaxation_time_1e10_W_per_m_K2_s": {"300 K": 9.0, "600 K": 17, "900 K": 22}, "doping_at_that_power_factor_per_cm3": {"300 K": 1e+20, "600 K": 2e+20, "900 K": 3e+20}, "seebeck_coefficient_at_that_power_factor_microvolt_per_K": {"300 K": 147, "600 K": 173, "900 K": 183}, "gap_of_these_bands_eV": 1.64}, "structure": {"cell": {"a": 4.325, "b": 19.093, "c": 13.23}, "sites": [["Ba", "4a", 0, 0.1134, 0], ["Ba", "4a", 0, 0.129, 0.3735], ["Bi", "4a", 0, 0.2163, 0.6632], ["In", "4a", 0, 0.442, 0.2438], ["Se", "4a", 0, 0.045, 0.6322], ["Se", "4a", 0, 0.2847, 0.0177], ["Se", "4a", 0, 0.3125, 0.32], ["Se", "4a", 0, 0.3585, 0.6843], ["Se", "4a", 0, 0.4957, 0.914]], "relaxed_in": "r²SCAN+rVV10", "starting_structure": "a measured one from the Crystallography Open Database"}, "ground_state": {"method": "r²SCAN+rVV10", "program": "dft", "energy_above_hull_meV_per_atom": 0, "magnetic_order": "none"}, "notes_on_the_results": {"notes": ["The bands are r²SCAN's, corrected by a fit to HSE06's own levels at 36 k-points. Near the edges the fit misses a point that is left out of it by about 3 meV, on average.", "The bands have a gap of 1.64 eV, against a gap of 1.34 eV in r²SCAN with spin–orbit coupling.", "The sums count the calculated bands' states within 1.2 eV of the band edges, with BoltzTraP2's limit on the Fermi function's argument (fd._FD_XMAX) set to 60. For the second set, our script finds the mean squared velocity at each energy in bins of 0.005 meV, on up to eight randomly shifted k-meshes.", "BoltzTraP2 interpolated the bands from 900 k-points that symmetry leaves distinct, and misses further points near the edges by about 2 meV. The crystal's lattice planes lie up to 13.2 Å apart, so each k-point near a band edge was put on a line of 16 across the zone, at right angles to those planes. As a check, the sums were repeated with lines of half as many, and with a Fourier series that is smoother from one line to the next, each time with other random shifts. That changes the given tables of Seebeck coefficients and conductivities by 3% or less, with a coefficient's size taken as at least 86 μV/K and at most 500.", "The undoped values hang on the gap, and the coefficient above all on the assumption that electrons and holes have the same relaxation time. At 900 K they hold only for a perfect crystal, since a real one's defects can outnumber so few carriers. At 300 and 600 K so few carriers cross the gap that they aren't given.", "The remaining notes are on the crystal's structure and ground state.", "Spin–orbit coupling narrows the gap in r²SCAN+rVV10 little, if at all. In our tests on such compounds of Pb, Bi or Po, that gap was typically 20 to 30% narrower than HSE06's, which may itself be too wide."]}, "run_times": {"this_property": ["r²SCAN single point, 2 runs (18 atoms): 53 s (20 k-points) and 2.5 min (80 k-points) on 4 vCPUs (Intel Xeon).", "r²SCAN single point with band energies (18 atoms, 20 k-points, bands at 48 k-points): 37 s on 16 vCPUs (AMD EPYC).", "r²SCAN single point with band energies, 2 runs (18 atoms, 20 k-points): 70 s (bands at 6 k-points) and 79 s (bands at 10 k-points) on 4 vCPUs (Intel Xeon).", "r²SCAN+SOC single point with band energies, 8 runs (18 atoms, 20 k-points): from 20 s (bands at 6 k-points) to 4.5 min (bands at 54 k-points) on 16 vCPUs, summing to 16 min.", "Gaussian-process model of a hybrid's correction to the bands, 3 runs: 2 to 4 s each on 4 vCPUs (AMD EPYC), summing to 8 s.", "HSE06+SOC single point with band energies, 5 runs (18 atoms, 10 k-points, bands at 6 k-points, light settings): 3.0 to 8.0 min each on 32 vCPUs, summing to 29 min.", "r²SCAN+SOC single point with band energies, 11 runs (18 atoms, 20 k-points): from 2.1 min (bands at 59 k-points) to 6.9 min (bands at 58 k-points) on 16 vCPUs (Intel Xeon), summing to 33 min.", "BoltzTraP2, band interpolation and Boltzmann transport, 3 runs (18 atoms, 32 bands): from 17 s (468 irreducible k-points) to 24 s (900 irreducible k-points) on 4 vCPUs (AMD EPYC), summing to 64 s.", "Together these used 29 vCPU-hours."]}}